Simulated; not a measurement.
{"formula": "GdCo4B4", "space_group": "P4_2/nmc", "property": "electric field gradients and quadrupole couplings", "method": {"name": "r²SCAN", "program": "dft", "known_error": "In our tests on 74 crystals, none a known magnet or with a U, 83 quadrupole couplings lay typically 10% from the measured ones, but small ones can be far off, and in four salts with nearly degenerate d orbitals Fe's Mössbauer splittings were mostly 1.6 to 3 times too large."}, "notes": ["The gradients are for atoms at rest. Vzz is the tensor's principal value of largest size. A coupling is the size of eQVzz/h, for the isotope's tabulated quadrupole moment Q (Stone, IAEA, INDC(NDS)-0833, 2021).", "Spin–orbit coupling is left out, which can move the gradients at and beside Gd. In our tests it moved some heavy elements' by next to nothing, and Bi's in Bi₂Se₃ by over half.", "The gradient at Gd is less sure than the known error says: in our tests on three metals, Gd's was 0.4 to 1.6 times the measured one.", "The gradients are those of the magnetic state, whose order, uneven filling of the orbitals or slight distortion can give a site a gradient or an asymmetry that the structure's symmetry forbids. Where it makes a site's atoms differ, the largest is given. An NQR line leaves out the hyperfine field of that order, which would split it.", "The remaining notes are on the crystal's structure and ground state.", "A real form can lie above another if it is made at high pressure or temperature. DFT can also misrank two forms, as r²SCAN puts rutile above anatase, and hcp Co above bcc.", "r²SCAN puts the magnetic metals Cr, Fe and Co too low in energy beside many of their compounds, so one that has been made can seem unstable, most of all where that element is among its competing phases.", "r²SCAN can give a metal moments that are too large, or that the real one lacks, and can choose the wrong order."], "caution": "Some of these results are doubtful; see the notes after them.", "structure": {"origin_choice": 2, "cell": {"a": 5.015, "c": 6.947}, "sites": [["Gd", "2a", 0.75, 0.25, 0.75], ["Co", "8g", 0.25, 0.5054, 0.6169], ["B", "8g", 0.25, 0.0748, 0.9093]], "relaxed_in": "r²SCAN", "starting_structure": "a calculated one from the Materials Project"}, "values": {"sites": {"Gd": {"Vzz_1e21_V_per_m2": -5.97, "asymmetry": 0.0, "isotope": "155Gd", "quadrupole_coupling_size_MHz": 183, "highest_NQR_line_MHz": 91.6}, "Co": {"Vzz_1e21_V_per_m2": -2.4, "asymmetry": 0.22, "isotope": "59Co", "quadrupole_coupling_size_MHz": 24.4, "highest_NQR_line_MHz": 5.2}, "B": {"Vzz_1e21_V_per_m2": -0.48, "asymmetry": 0.36, "Vzz_axis": "at 29° to its shortest bond (to B)", "isotope": "11B", "quadrupole_coupling_size_MHz": 0.468, "highest_NQR_line_MHz": 0.239}}}, "ground_state": {"method": "r²SCAN", "program": "dft", "energy_above_hull_meV_per_atom": 22, "magnetic_order": "ferromagnetic"}, "notes_on_the_results": {"notes": ["By Löwdin's projections, B's p orbital along the axis of Vzz holds 0.93 electrons, and the two across it 0.89 each on average. These counts move charge from anions to cations, so they compare only between sites with like neighbours, and to about 0.03 electron. In our tests an imbalance of under 0.2 electron followed the gradient poorly.", "At Gd and Co, a coarser mesh of k-points may change the gradient by up to a quarter, or by 0.04 × 10²¹ V/m² where it is small.", "The remaining notes are on the crystal's structure and ground state.", "The crystal lies 22 meV per atom above another structure of this formula, one built by analogy with a form of SmCo₄B₄, in space group P4_2/n."]}, "run_times": {"this_property": ["r²SCAN single point with electric field gradients, 2 runs (18 atoms, spin-polarised): 38 s (490 k-points) and 65 s (1,134 k-points) on 16 vCPUs (AMD EPYC).", "r²SCAN single point (18 atoms, 500 k-points, spin-polarised): 43 s on 16 vCPUs (AMD EPYC).", "Together these used 39 vCPU-minutes."]}}